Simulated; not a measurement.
{"formula": "CdO", "space_group": "P6_3/m", "property": "elastic stiffness", "method": {"name": "r²SCAN, from the stresses under strains of about 1% with the atoms relaxed, at 0 K", "program": "dft", "known_error": "In our tests of r²SCAN on semiconductors and insulators without moments, the bulk modulus was typically 6% from the measured one (167 crystals), and the shear modulus 4%, mostly too high (57). The strained cells have tetrahedra with Blöchl's correction."}, "notes": ["The constants are the independent ones, in Voigt's notation, with x along a and y in the plane of a and b.", "The first three moduli are a polycrystal's, as Hill's means of Reuss's and Voigt's bounds, and they give the sound speeds and the Debye temperature. The hydrostatic bulk modulus is a single crystal's, in the limit of zero pressure. The minimum conductivity is Cahill's estimate of what vibrations alone would carry in the same solid fully disordered, at high temperature, and isn't the crystal's.", "An elastically stable crystal can still have unstable vibrations.", "The remaining notes are on the crystal's structure and ground state.", "The gap of an oxide of Zn, Cd, In or tetravalent Sn in r²SCAN is often half the real one."], "values": {"bulk_modulus_GPa": 82.7, "shear_modulus_GPa": 12.0, "young_modulus_GPa": 34.2, "poisson_ratio": 0.43, "elastically_stable": true, "elastic_constants_GPa": {"C11": 95.2, "C12": 67.1, "C13": 80.1, "C33": 114, "C44": 10.4}, "density_g_per_cm3": 5.42, "hydrostatic_bulk_modulus_GPa": 81.1, "bulk_modulus_bounds_GPa": [81.1, 84.4], "shear_modulus_bounds_GPa": [11.8, 12.1], "universal_anisotropy_index": 0.19, "bulk_over_shear_modulus": 6.92, "young_moduli_along_x_y_z_GPa": [36.0, 36.0, 35.4], "linear_compressibilities_along_x_y_z_per_TPa": [5.98, 5.98, 0.37], "longitudinal_sound_speed_km_per_s": 4.27, "transverse_sound_speed_km_per_s": 1.48, "mean_sound_speed_km_per_s": 1.69, "debye_temperature_K": 186, "minimum_lattice_thermal_conductivity_W_per_m_K": 0.55}, "measured": ["Measured on CdO (NaCl type, Fm-3m): Debye temperature 255 K (298 K, diffraction, X-ray Debye-Waller factors).", "Measured on CdO (NaCl structure, Fm-3m): Debye temperature 255 K (diffraction, neutral-atom scattering factors, X-ray Debye-Waller factors).", "Measured on CdO (halite, Fm-3m): bulk modulus 148 GPa (static compression).", "Measured on CdO (Fm-3m): bulk modulus 140 GPa.", "Measured on CdO (Fm-3m): density 8.15 g/cm³ (293 K, crystalline).", "Measured on CdO (cubic, Fm-3m): density 8150 kg/m³ (298 K)."], "structure": {"cell": {"a": 8.582, "c": 3.698}, "sites": [["Cd", "6h", 0.0854, 0.407, 0.25], ["O", "6h", 0.0742, 0.6672, 0.25]], "relaxed_in": "r²SCAN", "starting_structure": "a calculated one from the Alexandria database"}, "ground_state": {"method": "r²SCAN", "program": "dft", "energy_above_hull_meV_per_atom": 167, "magnetic_order": "none"}, "notes_on_the_results": {"notes": ["The remaining notes are on the crystal's structure and ground state.", "The crystal lies 167 meV per atom above another structure of this formula, a measured one (COD 9006671) in space group Fm-3m."]}, "run_times": {"this_property": ["r²SCAN relaxation in a fixed cell for the elastic constants, 4 runs (12 atoms, 1,152 k-points): from 25 s (5 steps) to 1.7 min (4 steps) on 16 vCPUs, summing to 3.2 min."]}}